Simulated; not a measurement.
{"formula": "La2Nb2Ge2N", "space_group": "I4/mmm", "property": "a calculation that gave no result", "of": {"calculation": "magnetocrystalline anisotropy", "settings": {"functional": "r2SCAN", "self-consistent": false}}, "method": {"name": "magnetocrystalline anisotropy, for the crystal as relaxed in r²SCAN", "program": "dft"}, "caution": "The crystal's structure or ground state is in some doubt; see the notes after the results.", "structure": {"cell": {"a": 4.251, "c": 16.224}, "sites": [["La", "4e", 0, 0, 0.1696], ["Nb", "4c", 0, 0.5, 0], ["Ge", "4e", 0, 0, 0.3824], ["N", "2a", 0, 0, 0]], "relaxed_in": "r²SCAN", "starting_structure": "a calculated one from the Alexandria database"}, "ground_state": {"method": "r²SCAN", "program": "dft", "energy_above_hull_meV_per_atom": 31, "magnetic_order": "ferromagnetic", "kind_of_order_is_decided_in_this_method": false}, "notes_on_the_results": {"notes": ["The anisotropy is not settled, since the spins' response to spin–orbit coupling could not be solved.", "The remaining notes are on the crystal's structure and ground state.", "The magnetic order is undecided, since a rougher run with opposed spins, which are slight within the atomic spheres, ended near or below parallel spins and wasn't followed up. DFT often gives a metal weak moments that the real one lacks, so this one's may not be real."]}, "run_times": {"this_calculation": ["r²SCAN single point with force-theorem magnetic anisotropy, stopped by an error, 2 runs (7 atoms, 243 k-points, spin-polarised): 18 to 39 s each on 16 vCPUs (AMD EPYC)."]}}